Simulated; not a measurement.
{"formula": "AgAu7Ga2Sb2", "space_group": "I4/mmm", "property": "Bader charges", "method": {"name": "r²SCAN, with Bader's analysis of the density", "program": "our DFT code", "known_error": "In our tests on over 100 crystals, our DFT code's and VASP's mean charges of an element differed by 0.01 e in the median, and by about 0.3 e at most, in perchlorates, where our DFT code's match a calculation with all the electrons."}, "notes": ["Sites are numbered by element in the order of the structure's list, and are given only where an element's atoms differ by 0.05 e or more.", "A Bader charge is not an oxidation state: in a salt it's usually smaller, and in an alloy it also counts how the atoms share the space.", "Our own script averages the atoms' charges, and gives any maximum of the density on a bond between two like atoms of a non-metal or metalloid to those atoms.", "Electrons between the atoms, as in an electride, count as an atom's unless the density has a maximum there.", "The values leave out spin–orbit coupling."], "structure": {"cell": {"a": 4.002, "c": 31.783}, "sites": [["Ag", "2a", 0, 0, 0], ["Au", "2b", 0, 0, 0.5], ["Au", "4e", 0, 0, 0.299], ["Au", "8g", 0, 0.5, 0.0699], ["Ga", "4e", 0, 0, 0.3768], ["Sb", "4e", 0, 0, 0.2123]], "relaxed_in": "r²SCAN", "starting_structure": "a calculated one from the Alexandria database"}, "values": {"mean_charges_e": {"Ag": 0.27, "Au": -0.39, "Ga": 0.71, "Sb": 0.53}, "charges_of_unlike_sites_e": {"Au1": -0.19, "Au2": -0.7, "Au3": -0.29}, "mean_basin_volumes_Å3": {"Ag": 15.5, "Au": 22.0, "Ga": 17.6, "Sb": 25.0}}, "ground_state": {"method": "r²SCAN", "program": "our DFT code", "energy_above_hull_meV_per_atom": 68, "magnetic_order": "none"}, "run_times": {"this_property": ["Our DFT code, r²SCAN single point with Bader charges (12 atoms, 324 k-points): 54 s on 4 vCPUs (Intel Xeon)."]}}